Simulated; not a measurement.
{"formula": "Ti3Sb", "space_group": "Pm-3n", "property": "dilute substitutional solute", "of": {"solute": "Ni"}, "method": {"name": "r²SCAN supercell, relaxed in a fixed cell and corrected for its strain", "program": "dft", "known_error": "In pure non-magnetic metals, plain r²SCAN missed 22 measured heats of solution by 0.13 eV on average and up to 0.5, 32 changes of volume by 0.6 Å³ and up to 3.8, with transition metals' the worst, and 18 bindings with a vacancy by 0.07 eV and up to 0.2, and all three heats at saturation were 0.3 to 0.7 eV too high; no compound was checked; no magnet was checked in this functional."}, "notes": ["One atom of Ni took the place of one of Sb or Ti in a ferromagnetic supercell of 64 atoms that repeats every 10.5 Å, and the atoms were relaxed in the fixed cell. Each of two unlike sites was calculated.", "The values leave out spin–orbit coupling.", "The remaining notes are on the crystal's structure and ground state.", "r²SCAN can give a metal moments that are too large, or that the real one lacks, and can choose the wrong order."], "caution": "The crystal's structure or ground state is in some doubt; see the notes after the results.", "values": {"replaces": "Sb", "heat_of_solution_from_its_element_eV": -0.12, "chemical_potential_of_the_replaced_atom_for_that_heat_from_its_element_eV": -1.78, "heat_of_solution_at_saturation_eV": 0.72, "change_of_volume_Å3_per_solute_atom": -12.2}, "structure": {"cell": {"a": 5.227}, "sites": [["Ti", "6c", 0.25, 0, 0.5], ["Sb", "2a", 0, 0, 0]], "relaxed_in": "r²SCAN", "starting_structure": "a measured one from the Crystallography Open Database"}, "ground_state": {"method": "r²SCAN", "program": "dft", "energy_above_hull_meV_per_atom": 0, "magnetic_order": "ferromagnetic"}, "notes_on_the_results": {"notes": ["Its heat of solution on Sb is −0.12 eV, counted from ferromagnetic fcc Ni (space group Fm-3m), so dissolving it gives off heat. That is for the growth of the host that favours the solute most, with a chemical potential, counted from the element at 0 K, of −1.78 eV for Sb, in equilibrium with elemental Ti. The heat would be 0.56 eV on Ti, in the growth that favours each. So those differences needn't be site preferences. The Ni prefers the site of Sb to that of Ti by 0.80 eV where the host is grown poorest in Sb, and the site of Sb to that of Ti by 0.32 eV where it is poorest in Ti. At saturation the heat on Sb is 0.72 eV, with chemical potentials, counted from the elements at 0 K, of −0.84 eV for Ni and −1.78 eV for Sb, in equilibrium with elemental Ti and solid Ti₂Ni from the Materials Project. The higher the heat at saturation, the less dissolves.", "With the Ni on Sb, relaxing moves the nearest atoms: 12 Ti by 0.11 Å inwards. The Ni stays on the site, and as nearest neighbours has 12 Ti at 2.81 Å. By the cell's stress and the host's bulk modulus, each atom of Ni would shrink the crystal by 12.2 Å³, or 68% of a mean atom's volume. For the fixed cell's strain, 0.03 eV has been taken off its energy there. For a large misfit, larger cells changed the heats by up to 0.2 eV in our three tests, and may change them by more. The Ni has next to no moment. It changes the crystal's net moment by −4.57 μB.", "On Ti the Ni would change the volume by −9.2 Å³, has a moment of 0.25 μB against the host's, and has 2 Ti at 2.55 Å and 4 Sb at 2.92 Å.", "No site between the atoms was calculated. Each cell was relaxed again after the Ni had been pushed 0.3 Å off its place, so that no symmetry could hold it. That gained no more than 0.02 eV. A lower form may still have been missed. Zero-point motion and the entropy of vibrations are left out.", "The remaining notes are on the crystal's structure and ground state.", "Learned potentials relaxed some other structures of this formula and put them higher, and DFT didn't calculate them, so one may still be lower."]}, "run_times": {"this_property": ["Choice of a supercell: 3 s on 16 vCPUs (AMD EPYC).", "r²SCAN single point, 3 runs (8 atoms, 1,024 k-points, spin-polarised): 25 to 29 s each on 4 vCPUs (AMD EPYC), summing to 80 s.", "r²SCAN single point, 6 runs (64 atoms, spin-polarised): from 35 s (3×3×3 k-mesh) to 5.1 min (128 k-points) on 16 vCPUs (AMD EPYC), summing to 14 min.", "r²SCAN relaxation in a fixed cell, 6 runs (64 atoms, 3×3×3 k-mesh, spin-polarised): from 41 s (3 steps) to 28 min (9 steps) on 16 vCPUs (AMD EPYC), summing to 45 min.", "Together these used 16 vCPU-hours.", "Its runs, timed or not, include those on the perfect crystal, but not any shared ones behind its elements' energies and its competing phases."]}}